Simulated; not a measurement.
{"formula": "InAsS3", "space_group": "Pnma", "property": "point defect", "of": {"defect": "Ge on As's site"}, "method": {"name": "HSE06 supercell at one k-point, with the atoms held where r²SCAN+rVV10 left them after a search in PBEsol, and corrected for its size", "program": "VASP 6.6.1, with our DFT code for the band gap and the permittivities, and pydefect 0.10.1 for the correction"}, "notes": ["Charges from +1 to −1 were calculated, in a supercell of 60 atoms whose images lie 9.5 Å apart. There, at one mean-value k-point, away from Γ, VASP relaxed nine defect structures with PBEsol, and then, with r²SCAN+rVV10, the best at each charge that the defect held. A relaxation stops, often at its first step in the second functional, once it is predicted to gain under 4 meV more in the first or 8 meV in the second, and that gain is counted. One that runs out of steps may have up to 50 meV left. The size correction (after Kumagai and Oba) uses a static permittivity of 12 to 30 by axis.", "Only the nearest neighbours are listed, so longer bonds may be left out.", "The remaining notes are on the crystal's structure and ground state.", "The gap in r²SCAN+rVV10 is typically 20 to 30% too narrow, by our tests."], "values": {"host_band_gap_eV": 1.66, "stable_charges": [1, -1], "further_charges_may_be_stable": true, "transition_levels": [{"charges": "+1/-1", "above_valence_band_eV": 0.77, "below_conduction_band_eV": 0.89}]}, "structure": {"cell": {"a": 9.501, "b": 3.68, "c": 13.216}, "sites": [["In", "4c", 0.1467, 0.25, 0.0414], ["As", "4c", 0.0479, 0.25, 0.634], ["S", "4c", 0.0011, 0.25, 0.8794], ["S", "4c", 0.1583, 0.25, 0.4807], ["S", "4c", 0.3162, 0.25, 0.2001]], "relaxed_in": "r²SCAN+rVV10", "starting_structure": "a guess, made by putting other elements into another crystal's structure, and relaxing or resizing it with learned potentials"}, "ground_state": {"method": "r²SCAN+rVV10", "program": "our DFT code", "energy_above_hull_meV_per_atom": 43, "magnetic_order": "none"}, "notes_on_the_results": {"notes": ["VASP then ran HSE06 on four of the defect's structures and on the perfect cell, with the atoms held. Those are the states that were stable in r²SCAN or might become so, and the hybrid hasn't tested any other charge. The valence-band top is the perfect cell's highest level, moved by r²SCAN's step from its k-point to the true top, and the gap of 1.7 eV is HSE06's by our DFT code.", "As the Fermi level rises through the gap, the defect's charge goes from +1 to −1. (+1/−1) lies 0.77 eV above the valence-band top and 0.89 eV below the conduction-band bottom. It takes more than one electron at once, but there the charge 0 lies 0.07 eV higher, so near that a negative U isn't shown.", "Counting from the valence-band top, the study from r²SCAN+rVV10's energies, in the same gap, has (+1/−1) at 0.74 eV.", "At a charge of −1, it has 3 S at 2.42 to 2.61 Å, where As had 3 S at 2.28 to 2.41 Å. At a charge of +1, it has 5 S at 2.22 to 2.53 Å, where As had 3 S at 2.28 to 2.41 Å, and lies 0.8 Å off the site.", "The remaining notes are on the crystal's structure and ground state.", "An estimate puts this formula's other structure higher. It rests on a stored DFT result in our DFT code's r²SCAN, shifted by a fit to the scale of our DFT code's r²SCAN+rVV10. Only the shift depends on a structure that a learned potential relaxed."], "on_the_method": {"known_error": "Twenty donors' levels were 0.13 eV from measured ones on average, but the eight deeper than 0.1 eV were 0.3 off and the worst 1.2."}}, "run_times": {"this_property": ["Our DFT code, r²SCAN single point, 2 runs (20 atoms): 17 s (20 k-points) and 25 s (84 k-points) on 4 vCPUs (AMD EPYC).", "Our DFT code, r²SCAN single point with band energies (20 atoms, 20 k-points, bands at 68 k-points): 10 s on 16 vCPUs (AMD EPYC).", "Our DFT code, r²SCAN single point with band energies, 3 runs (20 atoms, 20 k-points): from 14 s (bands at 7 k-points) to 28 s (bands at 18 k-points) on 4 vCPUs (AMD EPYC), summing to 58 s.", "Our DFT code, HSE06 single point with band energies (20 atoms, 32 k-points, bands at 3 k-points): 3.2 min on 32 vCPUs (Intel Xeon).", "Our DFT code, r²SCAN single point with band energies (20 atoms, 48 k-points, bands at 4 k-points): 23 s on 4 vCPUs (Intel Xeon).", "Our DFT code, r²SCAN DFPT Γ-point phonons, permittivity and Born charges with their ground state (20 atoms, 60 k-points, further k-points of its own for the field's response): 4.6 min on 16 vCPUs (Intel Xeon).", "pydefect, finite-size charge corrections, 14 runs: 2 to 4 s each on 4 vCPUs, summing to 38 s.", "Its runs, timed or not, include those on the perfect crystal, and the semilocal search for the defect's structures."]}}